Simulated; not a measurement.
{"formula": "Na2ZnAsH", "space_group": "P2_1/m", "property": "refractive index and optical absorption", "method": {"name": "r²SCAN by independent particles, moved to HSE06's gap, without excitons, local fields, phonons or spin–orbit coupling", "program": "dft", "known_error": "In our tests on 54 crystals with direct gaps over 1.2 eV, it missed the refractive index measured below the gap by 3% on average, while Abbe numbers were about a quarter too high, and absorption near the edge was often only half the measured."}, "notes": ["The onsets share the error of HSE06's gap. In our tests on 150 semiconductors to which it gave 1 to 4 eV, HSE06 missed the measured gap by 0.3 eV on average, and was up to about 1 eV too narrow in ionic ones.", "Coordinates of k are in the reciprocal axes of the conventional cell.", "The remaining notes are on the crystal's structure and ground state.", "The gap in r²SCAN is typically 20 to 30% too narrow, by our tests."], "caution": "Some of these results are doubtful; see the notes after them.", "values": {"refractive_index_at_long_wavelengths": 2.56, "electronic_permittivity": 6.53, "refractive_index_at_589_nm": 2.92, "refractive_index_at_589_nm_by_polarisation": {"at 43° from a": 2.58, "at 25° from c": 2.93, "along b": 3.22}, "birefringence_at_long_wavelengths": 0.328, "birefringence_at_589_nm": 0.636, "abbe_number": null, "onset_of_direct_absorption_at_1_per_μm_eV": 2.24, "onset_above_band_gap_eV": 0.25, "onset_of_direct_absorption_at_10_per_μm_eV": 2.95, "direct_absorption_at_589_nm_per_μm": 0.23, "efficiency_of_an_ideal_solar_cell_0.5_μm_thick_by_direct_absorption_percent": 16.5}, "structure": {"cell": {"a": 6.328, "b": 4.128, "c": 7.265, "beta": 107.87}, "sites": [["Na", "2e", 0.1181, 0.25, 0.3796], ["Na", "2e", 0.2593, 0.25, 0.9527], ["Zn", "2e", 0.5801, 0.25, 0.6736], ["As", "2e", 0.638, 0.25, 0.3198], ["H", "2e", 0.8445, 0.25, 0.829]], "relaxed_in": "r²SCAN", "starting_structure": "a calculated one from the Alexandria database"}, "ground_state": {"method": "r²SCAN", "program": "dft", "energy_above_hull_meV_per_atom": 0, "magnetic_order": "none"}, "notes_on_the_results": {"notes": ["Every transition is moved up by 0.38 eV, which makes the least direct gap 2.10 eV, as in HSE06. The band gap in HSE06 is 1.99 eV, and without phonons nothing is absorbed between the two.", "The transition across r²SCAN's least direct gap, at a point near k = (0.44, 0, 0.07), is weak: its Kane energy 2|p|²/m is 0.25 eV, as a mean over polarisations. The first transition at that point whose mean Kane energy is 1 eV or more lies 0.90 eV higher.", "Some polarisation reaches 1 per μm at 2.12 eV, and at 2.74 eV all of them do, a spread of 0.62 eV. The first polarisation lies along b and the last at 48° from c, 90° apart.", "Up to 9 eV, the mean ε₂, smoothed by 0.1 eV, has peaks of 10 at 4.2 eV and 9.9 at 5.0 eV.", "Light of 589 nm lies above the direct gap, so the index there is the real part of a complex one, which we haven't tested and which can change fast with the wavelength. The mean index rises by 0.3235 from 656 to 486 nm, for an Abbe number of 6.0, which doesn't count, since the crystal absorbs at or near those wavelengths.", "Sunlight (AM1.5G) offers 14.8 mA/cm² above the band gap of 1.99 eV, of which a film 500 nm thick on a mirror, with no reflection at its front, absorbs 10.6 by direct transitions. With only the radiative loss of a perfect absorber with that gap, a film's efficiency would be 16.5%."]}, "run_times": {"this_property": ["HSE06 single point with band energies (10 atoms, 54 k-points, bands at 9 k-points): 9 s on 16 vCPUs (AMD EPYC).", "r²SCAN single point with independent-particle optics (10 atoms, 96 k-points, 48-point k-mesh for the optics, 83 bands, k·p interpolation between the k-points): 76 s on 4 vCPUs (Intel Xeon).", "r²SCAN single point with independent-particle optics (10 atoms, 96 k-points, 1 k-point for the optics, 16 empty bands): 21 s on 4 vCPUs (Intel Xeon).", "Together these used 8.9 vCPU-minutes."]}}